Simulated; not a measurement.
{"formula": "Cs2TlIrBr6", "space_group": "Fm-3m", "property": "relaxed structure and formation energy", "method": {"name": "r²SCAN+rVV10", "program": "our DFT code"}, "notes": ["A learned potential took the relaxation's first steps, and DFT finished it. No distortion of lower symmetry was looked for, except any that an order of spins or orbitals brings, so the crystal may be unstable against one.", "The values with spin–orbit coupling rest on a further run, with no atom moved. All the others leave it out. In our tests on six compounds, our DFT code and VASP differed by 0.01 eV per atom on average in the coupling's effect on the formation energy.", "The hull is built from a list of measured and predicted phases of these elements, in the same method. Most of those were relaxed by a learned potential and then loosely by DFT, which in a few left the potential's cell as it was.", "In our tests the cohesive energies of 22 transition metals missed by 0.4 eV per atom on average, and a compound carries its elements' errors in proportion.", "Without spin–orbit coupling, which lowers free atoms of Tl, Pb, Bi and Po, the cohesive energy is too high.", "The formation energy is relative to bcc Cs, hcp Tl, fcc Ir and solid Br₂.", "Our list of phases has no other structure of this formula, so none was compared.", "In our tests on compounds of Rh, Ir, Pd, Pt or Au with oxygen or a halogen, the gap in r²SCAN+rVV10 was typically 30 to 50% narrower than HSE06's, which may itself be too wide.", "With spin–orbit coupling a gap in r²SCAN+rVV10 is usually too narrow, so it needn't be nearer the real one than the gap without."], "structure": {"cell": {"a": 11.093}, "sites": [["Cs", "8c", 0.25, 0.25, 0.25], ["Tl", "4a", 0, 0, 0], ["Ir", "4b", 0.5, 0.5, 0.5], ["Br", "24e", 0.2749, 0, 0]], "relaxed_in": "r²SCAN+rVV10", "before_relaxation": {"source": "a calculated one from the Open Quantum Materials Database", "space_group": "Fm-3m", "cell": {"a": 11.266}, "sites": [["Cs", "8c", 0.25, 0.25, 0.25], ["Tl", "4a", 0, 0, 0], ["Ir", "4b", 0.5, 0.5, 0.5], ["Br", "24e", 0.2764, 0, 0]]}}, "values": {"formation_energy_eV_per_atom": -1.18, "energy_above_hull_meV_per_atom": 14, "cohesive_energy_eV_per_atom": 3.22, "band_gap_eV": 1.76, "gap_is_direct": false, "least_direct_gap_eV": 1.88, "density_g_per_cm3": 5.56, "volume_Å3_per_atom": 34.12, "magnetic_order": "none", "formation_energy_with_spin_orbit_eV_per_atom": -1.165, "band_gap_with_spin_orbit_eV": 1.38, "least_direct_gap_with_spin_orbit_eV": 1.51, "dimensions_of_bonding": 3, "is_polar": false, "nearest_neighbours_Å": {"Ir–Br": 2.5, "Tl–Br": 3.05, "Cs–Br": 3.93}, "neighbours": {"Cs": "12 Br at 3.93 Å [CsBr₁₂ cuboctahedron]", "Tl": "6 Br at 3.05 Å [TlBr₆ octahedron]", "Ir": "6 Br at 2.50 Å [IrBr₆ octahedron]", "Br": "1 Ir at 2.50 Å, 1 Tl at 3.05 Å (Ir–Br–Tl 180°) and 4 Cs at 3.93 Å"}, "lowest_mixture_of_other_formulas": [{"formula": "Cs3Ir2Br9", "space_group": "P6_3/mmc", "share_of_atoms": 0.7, "formation_energy_eV_per_atom": -1.139, "structure_is_by_analogy": true}, {"formula": "TlBr", "space_group": "Pm-3m", "share_of_atoms": 0.2, "formation_energy_eV_per_atom": -0.954, "structure_is_from": "the Materials Project"}, {"formula": "CsBr", "space_group": "Pm-3m", "share_of_atoms": 0.1, "formation_energy_eV_per_atom": -2.06, "structure_is_from": "the Materials Project"}], "energy_above_that_mixture_meV_per_atom": 14}, "notes_on_the_results": {"notes": ["Through its 6 Br, Tl shares corners with 6 Ir. Through its 6 Br, Ir shares corners with 6 Tl. That count leaves out Cs.", "No moments survive from a start with parallel spins.", "The band gap is indirect, from X to a point near k = (0.5, 0.5, 0.06). The least direct gap lies at a point near k = (0.52, 0.52, 0.01). Here k is in the reciprocal axes of the conventional cell."], "on_the_method": {"known_error": "On compounds with a large volume per atom in our tests, it missed measured formation enthalpies by 0.06 eV per atom and volumes by 1.7% on average. Its competing phases and elements may have used any of our builds. Put on one zero, their energies agreed within 0.13 meV per atom in nine of ten, but about one magnetic run in fifty ended in another state."}}, "run_times": {"relaxation_and_ground_state": ["The learned potential PET-MAD, first guess at the structure, which DFT may not use (10 atoms): 13 s on 4 vCPUs (AMD EPYC).", "Our DFT code, r²SCAN+rVV10 single point, 3 runs (10 atoms): from 5 s (16 k-points) to 10 s (3×3×3 k-mesh, spin-polarised) on 4 vCPUs (AMD EPYC), summing to 21 s.", "Our DFT code, r²SCAN+rVV10 relaxation (10 atoms, 3×3×3 k-mesh, 5 steps): 13 s on 4 vCPUs (AMD EPYC).", "Our DFT code, r²SCAN+rVV10 single point with band energies, 4 runs (10 atoms, 3×3×3 k-mesh): from 5 s to 7 s (both of those: bands at 11 k-points) on 4 vCPUs (AMD EPYC), summing to 24 s.", "Our DFT code, r²SCAN+rVV10+SOC single point with band energies, 2 runs (10 atoms, 16 k-points): 4 s (bands at 9 k-points) and 8 s (with a search for the band edges over many further k-points) on 16 vCPUs.", "Together these used 7.9 vCPU-minutes."]}}